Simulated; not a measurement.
{"formula": "Ba3Ce2UP6", "space_group": "C2/m", "property": "Bader charges", "method": {"name": "r²SCAN+rVV10, with Bader's analysis of the density", "program": "our DFT code", "known_error": "In our tests on over 100 crystals, our DFT code's and VASP's mean charges of an element differed by 0.01 e in the median, and by about 0.3 e at most, in perchlorates, where our DFT code's match a calculation with all the electrons."}, "notes": ["A Bader charge is not an oxidation state: in a salt it's usually smaller, and in an alloy it also counts how the atoms share the space.", "Our own script averages the atoms' charges, and gives any maximum of the density on a bond between two like atoms of a non-metal or metalloid to those atoms.", "Electrons between the atoms, as in an electride, count as an atom's unless the density has a maximum there.", "The values leave out spin–orbit coupling.", "The remaining notes are on the crystal's structure and ground state.", "r²SCAN leaves the 4f electron of trivalent Ce at the Fermi level, which can make an insulator a metal. A partly filled 4f shell has several states in r²SCAN, and a calculation can end in one that is up to 0.1 eV per atom above the lowest.", "A partly filled 5f shell has several states in r²SCAN, and a calculation can end in one that is up to 0.1 eV per atom above the lowest, with another gap and another ranking of the magnetic orders. In our tests, r²SCAN's volumes for metals with moments on uranium ran from 4% too small to 7% too large.", "r²SCAN+rVV10 can give a metal moments that are too large, or that the real one lacks, and can choose the wrong order."], "caution": "The crystal's structure or ground state is in some doubt; see the notes after the results.", "values": {"mean_charges_e": {"Ba": 1.33, "Ce": 1.73, "U": 1.86, "P": -1.55}, "mean_basin_volumes_Å3": {"Ba": 27.8, "Ce": 21.0, "U": 20.7, "P": 32.9}}, "structure": {"cell": {"a": 7.388, "b": 12.793, "c": 7.674, "beta": 108.71}, "sites": [["Ba", "2a", 0, 0, 0], ["Ba", "4g", 0, 0.3308, 0], ["Ce", "4h", 0, 0.1662, 0.5], ["U", "2d", 0, 0.5, 0.5], ["P", "4i", 0.2496, 0, 0.7049], ["P", "8j", 0.2273, 0.3404, 0.7034]], "relaxed_in": "r²SCAN+rVV10", "starting_structure": "a calculated one from the Alexandria database"}, "ground_state": {"method": "r²SCAN+rVV10", "program": "our DFT code", "energy_above_hull_meV_per_atom": 10, "magnetic_order": "antiferromagnetic"}, "notes_on_the_results": {"notes": ["The remaining notes are on the crystal's structure and ground state.", "The ground state's moments on uranium are the spins alone, without the orbital moments that spin–orbit coupling brings. The real moments on uranium, and their order, may be quite different, and in many such metals they vanish.", "The ground state's Fermi level lies less than 0.1 eV above a gap of about 0.6 eV, with 2 electrons between them for every 24 atoms. DFT can miss strong correlation in the 5f bands of uranium, so the real states at the Fermi level may be quite different."]}, "run_times": {"this_property": ["Our DFT code, r²SCAN+rVV10 single point with Bader charges (24 atoms, 147 k-points, spin-polarised): 5.3 min on 16 vCPUs (Intel Xeon)."]}}